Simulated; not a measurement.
{"formula": "IrAl", "space_group": "Pm-3m", "property": "relaxed structure and ground state", "method": {"name": "PBE", "program": "VASP 6.6.1", "in_general": "The crystal is relaxed with density functional theory in VASP, a plane-wave PAW code, using PBE, a GGA functional, with spin. DFT starts from a learned potential's guess (PET-MAD or PET-OMat) where that lies near the starting structure, and from the starting structure too where the guess goes far. A few collinear magnetic orders are tried wherever a moment survives, and the relaxation keeps the starting symmetry unless such an order lowers it. All this is at 0 K, for perfectly ordered crystals, without zero-point energy, spin–orbit coupling, a Hubbard U or long-range dispersion forces. VASP gives the energies, forces and stresses, and our own optimiser moves the atoms and the cell, with the stress corrected for the finite cutoff."}, "structure": {"cell": {"a": 3.015}, "sites": [["Ir", "1a", 0, 0, 0], ["Al", "1b", 0.5, 0.5, 0.5]], "relaxed_in": "PBE", "starting_structure": "a calculated one from the Open Quantum Materials Database", "before_relaxation": {"space_group": "Pm-3m", "cell": {"a": 2.998}, "sites": [["Ir", "1a", 0, 0, 0], ["Al", "1b", 0.5, 0.5, 0.5]]}}, "values": {"volume_Å3_per_atom": 13.71, "density_g_per_cm3": 13.28, "formation_energy_eV_per_atom": -0.935, "band_gap_eV": 0.0, "magnetic_order": "none"}, "notes_on_the_results": {"notes": ["Relaxed IrAl: space group Pm-3m, 2 atoms in the primitive cell, 13.71 Å³ per atom, 13.28 g/cm³", "Neighbours: Ir has 8 Al at 2.61 Å and 6 Ir at 3.02 Å. Al has 8 Ir at 2.61 Å and 6 Al at 3.02 Å.", "Formation energy: −0.935 eV per atom, from fcc Ir (space group Fm-3m) and fcc Al (space group Fm-3m).", "Magnetism: no moments. No lower state came from starting with parallel spins.", "Band gap (PBE): none, so it is a metal. Its electrons could fill whole bands, but these overlap the next by at least 1.54 eV. The density of states at the Fermi level, averaged over about 0.1 eV, is 0.21 per eV per atom."]}, "run_times": {"this_calculation": ["The learned potential PET-MAD, first guess at the structure, which DFT may not use (2 atoms): 12 s on 4 vCPUs (AMD EPYC).", "VASP, PBE single point, 3 runs (2 atoms, light settings): from 5 s (1,458 k-points) to 11 s (256 k-points, spin-polarised) on 16 vCPUs (Intel Xeon), summing to 26 s.", "The learned potential PET-OMat, finite-difference Hessian to precondition DFT's relaxation, 2 runs (2 atoms): 10 to 12 s each on 4 vCPUs (AMD EPYC).", "VASP, PBE relaxation, 2 runs (2 atoms): 8 s (4,000 k-points, 1 step) and 11 s (13×13×13 k-mesh, 2 steps) on 16 vCPUs (AMD EPYC).", "VASP, PBE single point with band energies (2 atoms, 1,458 k-points, bands at 146 k-points): 16 s on 16 vCPUs (AMD EPYC).", "Together these used 19 vCPU-minutes."]}}